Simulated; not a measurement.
{"formula": "C12H11N2O8V", "space_group": "P2_1/m", "property": "relaxed structure and formation energy", "method": {"name": "r²SCAN+rVV10", "program": "dft", "known_error": "On molecular and organic crystals with hydrogen in our tests, none with a Hubbard U, it put 14 formation energies 0.1 eV per atom below their measured enthalpies, and made volumes 5% too small, on average. Its competing phases and elements may have used any of our builds. Put on one zero, their energies agreed within 0.13 meV per atom in nine of ten, but about one magnetic run in fifty ended in another state."}, "notes": ["The hull is built from a list of measured and predicted phases of these elements, in the same method. Most of those were relaxed by a learned potential and then loosely by DFT, which in a few left the potential's cell as it was.", "In our tests the cohesive energies of 22 transition metals missed by 0.4 eV per atom on average, and a compound carries its elements' errors in proportion.", "The formation energy leaves out zero-point energy, which matters with so much hydrogen, and in our tests those of compounds rich in N–H bonds lay 0.06 to 0.19 eV per atom below their measured enthalpies.", "The cohesive energy is relative to free atoms, and not to free molecules.", "An organic compound can lie far above the hull and still keep, since its bonds change only over high barriers.", "The groups are judged by their atoms' distances, and leave out bonds to metals.", "A label such as N1 counts that element's sites, in the structure's order.", "The formation energy is relative to N₂ molecules, H₂ molecules, bcc V, graphite and O₂ molecules.", "Our list of phases has no other structure of this formula, so none was compared.", "In a crystal of molecules, the gap in r²SCAN+rVV10 was typically 35 to 45% narrower than by G₀W₀ in our tests."], "values": {"formation_energy_eV_per_atom": -0.633, "energy_above_hull_meV_per_atom": 186, "cohesive_energy_eV_per_atom": 5.21, "band_gap_eV": 2.39, "gap_is_direct": false, "least_direct_gap_eV": 2.52, "density_g_per_cm3": 1.81, "volume_Å3_per_atom": 9.78, "magnetic_order": "none", "covalent_groups_of_non_metals_per_formula_unit": {"C7H3NO4": 1, "C5H6NO": 1, "H2O": 1}, "dimensions_of_bonding": 0, "is_polar": false, "nearest_neighbours_Å": {"H–O": 0.98, "N–H": 1.06, "H–C": 1.08, "C–O": 1.22, "N–C": 1.32, "V–O": 1.62}, "neighbours": {"N1": "2 C at 1.32 and 1.33 Å (122° apart) and 1 V at 2.09 Å", "N2": "1 H at 1.06 Å and 2 C at 1.35 Å (C–N–C 123°)", "H1, H2, H3, H5, H6, H8 and H9": "1 C at 1.08 to 1.09 Å", "H4": "1 O at 1.01 Å, facing 1 O at 1.56 Å (O–H···O 172°)", "H7": "1 N at 1.06 Å, facing 1 O at 1.60 Å (N–H···O 175°)", "H10": "1 O at 0.98 Å, facing 1 O at 1.79 Å (O–H···O 162°)", "V": "4 O (2 at 1.62, 1 at 1.96 and 1 at 1.99 Å, the nearest two 110° apart) and 1 N at 2.09 Å", "C1 and C3": "1 N at 1.32 to 1.33 Å and 2 C at 1.38 to 1.50 Å", "C2, C5, C6, C8, C11 and C12": "1 H at 1.08 to 1.09 Å and 2 C at 1.37 to 1.40 Å (C–C–C 118 to 121°)", "C4 and C10": "2 O at 1.22 to 1.31 Å (125° apart) and 1 C at 1.49 to 1.50 Å", "C7": "1 O at 1.32 Å, 1 N at 1.35 Å and 1 C at 1.40 Å", "C9": "1 H at 1.08 Å, 1 N at 1.35 Å and 1 C at 1.37 Å (N–C–C 120°)", "O1 and O5": "1 C at 1.29 to 1.31 Å and 1 V at 1.96 to 1.99 Å (C–O–V 123 to 124°)", "O2 and O6": "1 C at 1.22 to 1.23 Å", "O3": "2 H at 0.98 Å (103° apart)", "O4": "1 H at 1.01 Å and 1 C at 1.32 Å", "O7": "1 V at 1.62 Å"}, "lowest_mixture_of_other_formulas": [{"formula": "NH4HCO3", "space_group": "Pccn", "share_of_atoms": 0.392, "formation_energy_eV_per_atom": -0.965, "structure_is_from": "the Materials Project"}, {"formula": "C", "share_of_atoms": 0.299}, {"formula": "(NH4)4(CO3)(HCO3)2·H2O", "space_group": "Fmm2", "share_of_atoms": 0.181, "formation_energy_eV_per_atom": -0.915, "structure_is_from": "the Materials Project"}, {"formula": "V3O5(OH)", "space_group": "P2_1/c", "share_of_atoms": 0.098, "formation_energy_eV_per_atom": -2.485, "structure_is_by_analogy": true}, {"formula": "H2O", "space_group": "R-3", "share_of_atoms": 0.029, "formation_energy_eV_per_atom": -1.067, "structure_is_from": "the Materials Project"}], "energy_above_that_mixture_meV_per_atom": 186}, "structure": {"cell": {"a": 7.766, "b": 6.222, "c": 13.812, "beta": 94.77}, "sites": [["N", "2e", 0.128, 0.25, 0.1122], ["N", "2e", 0.6703, 0.25, 0.6204], ["H", "2e", 0.0227, 0.25, 0.4452], ["H", "2e", 0.1003, 0.25, 0.6256], ["H", "2e", 0.197, 0.25, 0.8773], ["H", "2e", 0.4333, 0.25, 0.4275], ["H", "2e", 0.5041, 0.25, 0.9512], ["H", "2e", 0.5586, 0.25, 0.1326], ["H", "2e", 0.571, 0.25, 0.6687], ["H", "2e", 0.7153, 0.25, 0.3817], ["H", "2e", 0.859, 0.25, 0.7355], ["H", "4f", 0.356, 0.1268, 0.7474], ["V", "2e", 0.9224, 0.25, 0.2008], ["C", "2e", 0.0948, 0.25, 0.0164], ["C", "2e", 0.2274, 0.25, 0.9551], ["C", "2e", 0.2884, 0.25, 0.1533], ["C", "2e", 0.2888, 0.25, 0.2611], ["C", "2e", 0.397, 0.25, 0.997], ["C", "2e", 0.4288, 0.25, 0.0978], ["C", "2e", 0.6238, 0.25, 0.5243], ["C", "2e", 0.7518, 0.25, 0.459], ["C", "2e", 0.8373, 0.25, 0.6569], ["C", "2e", 0.9037, 0.25, 0.9895], ["C", "2e", 0.9227, 0.25, 0.4955], ["C", "2e", 0.9674, 0.25, 0.5957], ["O", "2e", 0.136, 0.25, 0.2911], ["O", "2e", 0.4249, 0.25, 0.3139], ["O", "2e", 0.4346, 0.25, 0.7493], ["O", "2e", 0.4561, 0.25, 0.5006], ["O", "2e", 0.8169, 0.25, 0.0666], ["O", "2e", 0.8397, 0.25, 0.9059], ["O", "4f", 0.1695, 0.5364, 0.7605]], "relaxed_in": "r²SCAN+rVV10", "before_relaxation": {"source": "a measured one from the Crystallography Open Database", "space_group": "P2_1/m", "cell": {"a": 7.848, "b": 6.421, "c": 13.889, "beta": 95.06}, "sites": [["N", "2e", 0.1246, 0.25, 0.1112], ["N", "2e", 0.6675, 0.25, 0.6172], ["H", "2e", 0.0076, 0.25, 0.4521], ["H", "2e", 0.078, 0.25, 0.6211], ["H", "2e", 0.1952, 0.25, 0.8861], ["H", "2e", 0.4393, 0.25, 0.4367], ["H", "2e", 0.4805, 0.25, 0.9556], ["H", "2e", 0.5357, 0.25, 0.125], ["H", "2e", 0.586, 0.25, 0.6569], ["H", "2e", 0.7219, 0.25, 0.39], ["H", "2e", 0.8598, 0.25, 0.723], ["H", "4f", 0.362, 0.15, 0.7441], ["V", "2e", 0.9227, 0.25, 0.1992], ["C", "2e", 0.0901, 0.25, 0.0155], ["C", "2e", 0.22, 0.25, 0.9543], ["C", "2e", 0.2846, 0.25, 0.1516], ["C", "2e", 0.2861, 0.25, 0.2594], ["C", "2e", 0.3885, 0.25, 0.9957], ["C", "2e", 0.4215, 0.25, 0.0958], ["C", "2e", 0.6236, 0.25, 0.5215], ["C", "2e", 0.7509, 0.25, 0.4578], ["C", "2e", 0.8335, 0.25, 0.6549], ["C", "2e", 0.8996, 0.25, 0.9889], ["C", "2e", 0.9193, 0.25, 0.4948], ["C", "2e", 0.9618, 0.25, 0.5954], ["O", "2e", 0.1368, 0.25, 0.2901], ["O", "2e", 0.4225, 0.25, 0.311], ["O", "2e", 0.4279, 0.25, 0.743], ["O", "2e", 0.4574, 0.25, 0.4972], ["O", "2e", 0.8137, 0.25, 0.0652], ["O", "2e", 0.8379, 0.25, 0.9053], ["O", "4f", 0.1675, 0.544, 0.7608]]}}, "measured": ["Measured at 150 K: a = 7.848 Å, b = 6.421 Å, c = 13.889 Å and β = 95.06° (New J. Chem., 2015; COD 7054741). The relaxed volume is 4.6% smaller. In the measured cell, the relaxed fractional coordinates put every atom but H within 0.10 Å of its measured place, and every H within 0.21 Å. A measured place of H is often rough, above all where it was found with X-rays, which hardly see H and put it too near the atom that it is bonded to."], "notes_on_the_results": {"notes": ["DFT reaches this structure both by itself and after a learned potential has taken the relaxation's first steps. No distortion of lower symmetry was looked for, except any that an order of spins or orbitals brings, so the crystal may be unstable against one.", "The strongest bonds, judged by their lengths, form separate VC₇O₆NH₃, C₅H₆ON and H₂O groups, and the shortest contact between those is H–O at 1.56 Å. Between atoms other than H it is O–O at 2.57 Å.", "No moments survive from a start with parallel spins.", "The band gap is indirect, from the zone-boundary point k = (0, 0, 0.5) to the zone-boundary point k = (0.5, 0, 0). The least direct gap lies at the zone-boundary point k = (0, 0, 0.5). Here k is in the reciprocal axes of the conventional cell."]}, "run_times": {"relaxation_and_ground_state": ["The learned potential PET-OMat, first guess at the structure, which DFT may not use (68 atoms): 39 s on 4 vCPUs (AMD EPYC).", "r²SCAN+rVV10 single point, 2 runs (68 atoms, 18 k-points, spin-polarised): 16 to 18 s each on 16 vCPUs (AMD EPYC).", "r²SCAN+rVV10 relaxation, 5 runs (68 atoms): from 11 s (12 k-points, 3 steps) to 44 s (18 k-points, 13 steps) on 16 vCPUs (AMD EPYC), summing to 1.9 min.", "r²SCAN+rVV10 single point with band energies, 2 runs (68 atoms, 18 k-points): 21 s (bands at 57 k-points) and 44 s (bands at 89 k-points) on 16 vCPUs (AMD EPYC).", "Together these used 59 vCPU-minutes."]}}